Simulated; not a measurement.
{"formula": "Rh2CuInB", "space_group": "P4/mmm", "property": "Bader charges", "method": {"name": "r²SCAN, with Bader's analysis of the density", "program": "our DFT code", "known_error": "In our tests on over 100 crystals, our DFT code's and VASP's mean charges of an element differed by 0.01 e in the median, and by about 0.3 e at most, in perchlorates, where our DFT code's match a calculation with all the electrons."}, "notes": ["A Bader charge is not an oxidation state: in a salt it's usually smaller, and in an alloy it also counts how the atoms share the space.", "Our own script averages the atoms' charges, and gives any maximum of the density on a bond between two like atoms of a non-metal or metalloid to those atoms.", "Electrons between the atoms, as in an electride, count as an atom's unless the density has a maximum there."], "structure": {"cell": {"a": 4.102, "c": 4.009}, "sites": [["Rh", "2e", 0, 0.5, 0.5], ["Cu", "1a", 0, 0, 0], ["In", "1c", 0.5, 0.5, 0], ["B", "1b", 0, 0, 0.5]], "relaxed_in": "r²SCAN", "starting_structure": "a calculated one from the Alexandria database"}, "values": {"mean_charges_e": {"Rh": -0.42, "Cu": 0.2, "In": 0.75, "B": -0.12}, "mean_basin_volumes_Å3": {"Rh": 16.6, "Cu": 11.6, "In": 15.9, "B": 6.8}}, "ground_state": {"method": "r²SCAN", "program": "our DFT code", "energy_above_hull_meV_per_atom": 59, "magnetic_order": "none"}, "run_times": {"this_property": ["Our DFT code, r²SCAN single point with Bader charges (5 atoms, 1,296 k-points): 20 s on 4 vCPUs (AMD EPYC)."]}}